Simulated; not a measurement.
{"formula": "Hf4InC2S", "space_group": "P-6m2", "property": "electric field gradients and quadrupole couplings", "method": {"name": "r²SCAN", "program": "dft", "known_error": "In our tests on 74 crystals, 83 quadrupole couplings of various elements lay typically 10% from the measured ones, and within 25% four times in five, though small ones can be far off."}, "notes": ["The gradients are for atoms at rest. Vzz is the tensor's principal value of largest size. A coupling is the size of eQVzz/h, for the isotope's tabulated quadrupole moment Q (Stone, IAEA, INDC(NDS)-0833, 2021). A site's number counts its element's sites in the structure's order.", "Spin–orbit coupling is left out, which can move the gradients at and beside Hf and In. In our tests it moved some heavy elements' by next to nothing, and Bi's in Bi₂Se₃ by over half."], "caution": "Some of these results are doubtful; see the notes after them.", "structure": {"cell": {"a": 3.346, "c": 13.388}, "sites": [["Hf", "2g", 0, 0, 0.3643], ["Hf", "2h", "1/3", "2/3", 0.1838], ["In", "1a", 0, 0, 0], ["C", "2i", "2/3", "1/3", 0.274], ["S", "1d", "1/3", "2/3", 0.5]], "relaxed_in": "r²SCAN", "starting_structure": "a calculated one from the Open Quantum Materials Database"}, "values": {"sites": {"Hf1": {"Vzz_1e21_V_per_m2": 3.37, "asymmetry": 0.0, "isotope": "177Hf", "quadrupole_coupling_size_MHz": 275, "highest_NQR_line_MHz": 58.8}, "Hf2": {"Vzz_1e21_V_per_m2": 10.4, "asymmetry": 0.0, "isotope": "177Hf", "quadrupole_coupling_size_MHz": 849, "highest_NQR_line_MHz": 182}, "In": {"Vzz_1e21_V_per_m2": -25.8, "asymmetry": 0.0, "Vzz_axis": "along c", "isotope": "115In", "quadrupole_coupling_size_MHz": 482, "highest_NQR_line_MHz": 80.3}, "C": {"Vzz_1e21_V_per_m2": 0.29, "asymmetry": 0.0}, "S": {"Vzz_1e21_V_per_m2": 3.52, "asymmetry": 0.0, "isotope": "33S", "quadrupole_coupling_size_MHz": 5.91, "highest_NQR_line_MHz": 2.96}}}, "ground_state": {"method": "r²SCAN", "program": "dft", "energy_above_hull_meV_per_atom": 0, "magnetic_order": "none"}, "notes_on_the_results": {"notes": ["By Löwdin's projections, In's p orbital along the axis of Vzz holds 1.06 electrons, and the two across it 0.63 each on average. These counts move charge from anions to cations, so they compare only between sites with like neighbours, and to about 0.03 electron. In our tests such counts followed large changes of a gradient, but not always those of about 10%.", "At Hf1, Hf2, C and S, a coarser mesh of k-points may change the gradient by up to a quarter, or by 0.04 × 10²¹ V/m² where it is small."]}, "run_times": {"this_property": ["r²SCAN single point with electric field gradients (8 atoms, 3,456 k-points): 18 s on 16 vCPUs (AMD EPYC).", "r²SCAN single point with electric field gradients (8 atoms, 1,805 k-points): 49 s on 4 vCPUs (AMD EPYC).", "r²SCAN single point (8 atoms, 900 k-points): 39 s on 4 vCPUs (AMD EPYC).", "Together these used 11 vCPU-minutes."]}}